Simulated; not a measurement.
{"formula": "AgMn(PO4)2", "space_group": "P-1", "property": "effective masses", "method": {"name": "r²SCAN+U without spin–orbit coupling or phonons, as the bare bands' conductivity masses, averaged over each edge's carriers at 300 K", "program": "The DFT code and BoltzTraP2 26.3.1", "known_error": "Our tests don't cover masses that fail their checks, or that are from a gap under 0.1 eV."}, "notes": ["Carrier masses, by BoltzTraP2 on the DFT code's bands in r²SCAN+U without spin–orbit coupling, whose gap is 0.07 eV. They are averaged over the carriers in all of a band edge's valleys at 300 K, with one relaxation time. Below, k is in the reciprocal axes of the conventional cell. The figures in these notes are only a guide, and aren't given as values.", "These masses can depend strongly on the U, and with the same U two codes differed by a quarter in one of our tests. Real carriers in such a crystal may hop as small polarons, which are left out.", "The remaining notes are on the crystal's structure and ground state.", "r²SCAN+U can choose the wrong magnetic order, or give one to a crystal that really has none."], "caution": "Some of these results are doubtful; see the notes after them.", "values": {"electron_mass_mₑ": null, "hole_mass_mₑ": null}, "structure": {"cell": {"a": 4.697, "b": 4.725, "c": 7.883, "alpha": 83.02, "beta": 83.57, "gamma": 60.62}, "sites": [["Ag", "1a", 0, 0, 0], ["Mn", "1h", 0.5, 0.5, 0.5], ["P", "2i", 0.1895, 0.1958, 0.2987], ["O", "2i", 0.1413, 0.5251, 0.6412], ["O", "2i", 0.2166, 0.8607, 0.3577], ["O", "2i", 0.2184, 0.2202, 0.1018], ["O", "2i", 0.4762, 0.2229, 0.3563]], "relaxed_in": "r²SCAN+U (U = 1.7 eV on Mn)", "starting_structure": "a calculated one from the Alexandria database"}, "ground_state": {"method": "r²SCAN+U", "program": "dft", "energy_above_hull_meV_per_atom": 72, "magnetic_order": "ferrimagnetic"}, "notes_on_the_results": {"notes": ["Electrons, whose edge lies at the zone-boundary point k = (0.5, 0.5, 0.5): 2.06 mₑ at 7° from [110], 7.09 at 7° from [1−10] and 20.8 at 5° from the normal to the ab plane, with a harmonic mean of 4.44. Their density-of-states mass, that of one band with both spins which would hold as many carriers as all their valleys do, is 3.08 mₑ. At the edge's own wavevector, the next band of its spin lies 2.13 eV higher. Among the states within 0.1 eV of the edge, that vertical distance falls to about 2.03 eV. The other spin's edge lies about 2.82 eV higher.", "Holes, whose edge lies at a point near k = (0.37, 0.59, −0.04): 3.51 mₑ at 17° from the normal to the bc plane, 5.60 at 20° from [110] and 10.4 at 15° from the normal to the ab plane, with a harmonic mean of 5.36. Their density-of-states mass, that of one band with both spins which would hold as many carriers as all their valleys do, is 7.39 mₑ. At the edge's own wavevector, the next band of its spin lies 0.47 eV lower. Among the states within 0.1 eV of the edge, that vertical distance falls to about 0.19 eV. The other spin's edge lies about 0.16 eV lower.", "With a gap under 0.1 eV the masses are unsure, since a slight error in the levels could close it, or change a light mass greatly.", "The remaining notes are on the crystal's structure and ground state.", "The crystal's relaxation moved far from the starting structure.", "The crystal's relaxation began in space group R-3 with 12 atoms in the primitive cell, and didn't keep that symmetry.", "The crystal has moments on Ag, which has no U, and in our tests on such compounds so narrow a gap in r²SCAN+U was typically a seventh of HSE06's."]}, "run_times": {"this_property": ["r²SCAN+U single point with band energies, 6 runs (12 atoms, 660 k-points, spin-polarised): from 31 s (bands at 136 k-points) to 56 s (bands at 190 k-points) on 16 vCPUs (AMD EPYC), summing to 4.1 min.", "BoltzTraP2, band interpolation and Boltzmann transport (12 atoms, 7 bands, 571 irreducible k-points): 14 s on 4 vCPUs (AMD EPYC).", "Together these used 67 vCPU-minutes."]}}